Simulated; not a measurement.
{"formula": "LiFePO4", "space_group": "Pnma", "property": "the electronic permittivity and Born charges in a chosen functional, on the same structure", "method": {"name": "the electrons' response, starting from the crystal as relaxed in r²SCAN+U (U = 2.5 eV on Fe)", "program": "our DFT code", "settings": {"functional": "pbesol"}, "run_in": "PBEsol", "as_run": ["Our DFT code calculated the response to a field by perturbation theory in PBEsol, on the structure from r²SCAN+U, in its magnetic order."], "by_quantity": ["birefringence: PBEsol, on the structure from r²SCAN+U, of the electrons alone, at long wavelengths; in size", "electronic permittivity: PBEsol, on the structure from r²SCAN+U", "refractive index: PBEsol, on the structure from r²SCAN+U, of the electrons alone, at long wavelengths"], "in_general": "Perturbation theory in the chosen functional, with no U, gives the electrons' response to a uniform field, with local fields and exchange and correlation. The structure and magnetic order stay the ground state's, so a difference between functionals is the electrons' alone. Against about 20 crystals' measurements, the mean permittivity in PBEsol was typically 10% high, in r²SCAN 4% high and in HSE06 2% off, more at narrow gaps. Our DFT code, or in a repeat VASP, gives the permittivity and the Born charges, and our own scripts impose the crystal's symmetry and the charges' sum rule, and take square roots for the indices."}, "values": {"electronic_permittivity_in_PBEsol": 4.27, "refractive_index_in_PBEsol": 2.066, "birefringence_in_PBEsol": 0.187}, "structure": {"cell": {"a": 10.317, "b": 6.009, "c": 4.688}, "sites": [["Li", "4a", 0, 0, 0], ["Fe", "4c", 0.2186, 0.25, 0.4716], ["P", "4c", 0.4063, 0.25, 0.9169], ["O", "4c", 0.044, 0.25, 0.7102], ["O", "4c", 0.4051, 0.25, 0.2419], ["O", "8d", 0.1651, 0.5462, 0.2843]], "relaxed_in": "r²SCAN+U (U = 2.5 eV on Fe)", "starting_structure": "a measured one from the Crystallography Open Database"}, "notes_on_the_results": {"notes": ["Our DFT code calculated the response to a field by perturbation theory in PBEsol, on the structure from r²SCAN+U, in its magnetic order.", "Electronic permittivity ε∞, with the ions held: 4.55 along a, 4.48 along b and 3.78 along c, with a mean of 4.27. Well below the gap and above the vibrations, the mean gives a refractive index of 2.066, and the birefringence is 0.187.", "Born charges in e, as means over directions: Li +1.12 (principal values +0.85, +1.17 and +1.35), Fe +2.43 (principal values +2.07, +2.50 and +2.73), P +3.56, O1 −1.74 (principal values −2.52, −1.40 and −1.29), O2 −1.65 (principal values −2.41, −1.36 and −1.18), O3 −1.86 (principal values −2.72, −1.73 and −1.13)."]}, "run_times": {"this_calculation": ["Our DFT code, PBEsol single point (28 atoms, 36 k-points, spin-polarised): 63 s on 4 vCPUs (Intel Xeon).", "Our DFT code, PBEsol DFPT permittivity and Born charges with their ground state (28 atoms, 36 k-points, 144-point k-mesh for the field's response in a reduced basis, spin-polarised): 2.0 min on 16 vCPUs (AMD EPYC).", "Together these used 36 vCPU-minutes."]}}